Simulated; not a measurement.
{"step": "cyclo[CCCHCHCHCH]* → cyclo[CCCCHCHCH]* + H*", "face": "Rh(211)", "about": "Part of a network of reactions for the thermal atomic layer deposition of Rh on itself. The slab was cut from the crystal at rev-vdW-DF2's lattice (a = 3.811 Å), and is 8.4 Å thick, with its lowest 50% of atoms held. It has (111) terraces three atoms wide, between (100) steps. In rev-vdW-DF2's tests of this slab with Cl, CO and an adatom, a finer k-mesh than the energies' moved an energy of adsorption by up to 0.02 eV (1.3%), a wider cell (where the site was the same) by 0.006 eV (0.4%), and more held layers by 0.03 eV (1.7%), where the percentages are of those energies' mean size. The clean slab has no moment in rev-vdW-DF2, but r²SCAN+rVV10 has a magnetic state that is 2 meV an atom lower, which isn't used.", "method": "Plane-wave PAW DFT in our DFT code. rev-vdW-DF2 made the structures and vibrations, from starts that learned potentials proposed, and r²SCAN+rVV10, optB88-vdW and RPBE are single points on those structures. optB88-vdW is close kin to rev-vdW-DF2, so their agreement shows little, and RPBE has no dispersion, so it binds large fragments too weakly. A star marks what is adsorbed. Each fragment is alone in its cell on a clean face, where a film that grows is crowded and rough. Energies are electronic, with no zero-point energy unless they say so. The slab is Rh72, with its lowest 36 atoms held, in a cell of 1.07 nm² by 25 Å, with a dipole correction. Its k-mesh is 2×2 shifted for structures and 3×3 for energies, which are extrapolated from a Gaussian smearing of 0.2 eV. Each energy had a search for lower electronic states. rev-vdW-DF2's also tested for a magnet, and the other methods have spin only where it found one. Wavenumbers are with the slab held still, so by the reduced mass the stretch of a bond to one of its atoms is too low, by up to about half where that atom is much the lighter. Reactants and products are each at their lowest found, and apart, from runs that aren't among those timed here. Atoms count as bonded within 1.22 times the sum of their covalent radii plus 0.1 Å, and hollows of different stacking aren't told apart.", "search": "The learned potential PET-MAD began 18 scans and 40 guesses with the bonds half made, and refined the lowest, which it also tried at 24 other places. Another learned potential climbed from 32 copies of the lowest tops. DFT tried 4 of the lowest paths, and a lower one may exist. Moves between sites and conformers are taken to be faster than the step. One calculator jumped between all these structures, which is the likely cause of any warning on its trajectory's energy.", "known_errors": ["Against 15 barriers of small molecules on Ru, Rh, Ir and NiAl, derived from measurements (three are those of functionals that match molecular beams, one of them RPBE), the mean absolute error was 0.41 eV (46% of the mean size) in rev-vdW-DF2, 0.50 (55%) in r²SCAN+rVV10, 0.35 (39%) in optB88-vdW and 0.16 (18%) in RPBE. On average rev-vdW-DF2 put the 7 from the gas 0.56 eV (77%) too low, the 5 splittings on the surface 0.29 eV (31%) too low and the 3 recombinations 0.28 eV (22%) too high. In rev-vdW-DF2, 29 differences between them of over 0.2 eV (0.87 on average) were 58% off, and 86% had the right sign. So rev-vdW-DF2 missed our pass mark (0.2 eV and 25%, with differences under 50% off and 85% right in sign). RPBE met it. Trends between faces are barely tested. No measured case had a halogen, a precursor or a large ligand, or was on Mo or a silicide.", "A random 162 steps were searched again on PET-MAD alone, about three times as hard and from another seed. In rev-vdW-DF2 its top was over 0.1 eV lower (about 14% of a typical barrier) in 24, and that much higher in 11. Only 10 of the lower ones were converged saddles that lead to the products, and those were at most 0.5 eV lower.", "As a test of the program alone, VASP made r²SCAN+rVV10 single points on the same structures for 1099 steps of smaller fragments without spin. Its barriers differed from our DFT code's by a mean 0.004 eV (0.6% of their mean size), and by at most 0.03."], "outcome": "The top is a saddle that was converged on DFT's forces, with a negative curvature along its mode. DFT relaxations from its two sides gave the structures before and after it. Those could stop at 0.05 eV/Å, so either may be a shelf and no true minimum.", "top_above_the_reactants_eV": {"rev-vdW-DF2": 0.93, "r²SCAN+rVV10": 0.91, "optB88-vdW": 1.0, "RPBE": 1.04, "range": "0.13 eV, 13% of their mean size (0.09 eV without RPBE)"}, "reaction_energy_eV": {"rev-vdW-DF2": 0.3, "r²SCAN+rVV10": 0.26, "optB88-vdW": 0.26, "RPBE": 0.07, "range": "0.23 eV, 103% of their mean size (0.04 eV without RPBE)", "signs": "agree"}, "rates": {"about": "By transition-state theory, at kT/h over the highest in free energy of the top and the two sides, with no tunnelling, diffusion or count of equivalent paths. Where two fragments meet, a constant is per site, and is to be multiplied by both coverages. The adsorbate's atoms vibrate harmonically on a rigid slab, with imaginary modes and those under 50 cm⁻¹ raised to that, which understates the entropy of what is loosely bound.", "°C": [200, 300, 400], "forward": {"rev-vdW-DF2_zero_point_change_to_the_top_eV": -0.19, "rev-vdW-DF2_prefactor_over_the_top_at_300_°C_per_s": "7.9e+12", "log10_rate_constant_per_s": {"rev-vdW-DF2": [4.9, 6.3, 7.4], "r²SCAN+rVV10": [5.1, 6.6, 7.6], "optB88-vdW": [4.1, 5.7, 6.9], "RPBE": [3.7, 5.4, 6.6], "range": [1.4, 1.2, 1.0], "range_without_RPBE": [1.0, 0.9, 0.7]}}, "backward": {"rev-vdW-DF2_zero_point_change_to_the_top_eV": -0.05, "rev-vdW-DF2_prefactor_over_the_top_at_300_°C_per_s": "1.5e+12", "log10_rate_constant_per_s": {"rev-vdW-DF2": [6.0, 7.1, 7.9], "r²SCAN+rVV10": [5.8, 6.9, 7.7], "optB88-vdW": [4.8, 6.1, 7.1], "RPBE": [2.4, 4.1, 5.4], "range": [3.6, 3.0, 2.5], "range_without_RPBE": [1.2, 1.0, 0.8]}}}, "in_rev-vdW-DF2": {"apart": {"cyclo[CCCHCHCHCH]*": "C to 2 Rh (×2); C to 1 Rh (×4)", "cyclo[CCCCHCHCH]*": "C to 3 Rh; C to 2 Rh; C to 1 Rh", "H*": "H to 2 Rh"}, "along_the_path": {"before": {"eV_against_the_top_on_the_structures_mesh": -0.91, "parting_C3–H4_Å": 1.1, "bonded": "C to 3 Rh; C to 2 Rh; C to 1 Rh (×4)"}, "top": {"eV_against_the_top_on_the_structures_mesh": 0.0, "parting_C3–H4_Å": 1.7, "bonded": "C to 2 Rh (×3); H to 1 Rh; C to 1 Rh (×3)"}, "after": {"eV_against_the_top_on_the_structures_mesh": -0.52, "parting_C3–H4_Å": 2.98, "bonded": "C to 2 Rh (×3); H to 2 Rh; C to 1 Rh (×3)"}}, "at_the_top": {"bonds_to_the_slab_Å": {"C1–Rh(s)": [2.02, 2.21], "C2–Rh(s)": [2.08, 2.1], "C3–Rh(s)": [2.09, 2.16], "H4–Rh(s)": [1.62], "C5–Rh(s)": [2.13], "C7–Rh(s)": [2.48], "C9–Rh(s)": [2.35]}, "own_bonds_Å": {"C1–C2": 1.45, "C2–C3": 1.47, "C3–C5": 1.46, "C5–C7": 1.43, "C1–C9": 1.47, "C7–C9": 1.43}, "bader_charge_e": -0.58, "bader_charges_e": {"C1": -0.18, "C2": -0.19, "C3": -0.16, "C5": -0.07, "C7": -0.08, "C9": -0.08}, "work_function_eV": {"clean": 5.15, "with_it": 4.6}, "d_band_centre_of_the_bonded_atoms_when_clean_eV": -1.73, "largest_move_of_a_slab_atom_Å": 0.36, "wavenumbers_cm-1": "799i 161 183 249 269 293 398 416 465 485 564 604 639 721 793 857 880 923 962 973 1097 1162 1197 1283 1349 1380 1813 3036 3067 3082", "structure_Å": "C1 0.00 0.00 0.53; C2 1.00 -1.05 0.49; C3 0.66 -2.36 1.05; H4 1.97 -3.42 1.31; C5 -0.43 -2.43 2.01; H6 -0.50 -3.25 2.72; C7 -1.39 -1.37 2.06; H8 -2.19 -1.44 2.81; C9 -1.25 -0.17 1.29; H10 -1.78 0.73 1.62; Rh(s) 0.22 -0.97 -1.44; Rh(s) 0.55 1.59 -0.58; Rh(s) 2.64 -0.23 -0.54; Rh(s) -1.21 -2.85 0.07; Rh(s) 1.12 -4.21 0.17; Rh(s) -3.11 -0.94 0.08"}}, "run_times": ["a search for a fragment's poses with the learned potential PET-MAD (82 atoms): 1,091 s on 16 vCPUs (Intel Xeon).", "a search for a step's saddles with the learned potential PET-MAD (82 atoms): 1,137 s on 16 vCPUs (AMD EPYC).", "rev-vdW-DF2 search for a saddle and its ends in our DFT code, with the learned potential PET-MAD choosing the steps, 2 runs (82 atoms): 519 to 1,531 s each on 16 vCPUs (AMD EPYC, Intel Xeon).", "rev-vdW-DF2 relaxation of a slab in our DFT code (72 atoms): 34 s on 16 vCPUs (AMD EPYC).", "rev-vdW-DF2 single point on a slab in our DFT code, with a search for lower electronic states, 3 runs (72 to 82 atoms): 25 to 442 s each on 16 vCPUs (AMD EPYC).", "r²SCAN+rVV10 single point on a slab in our DFT code, with a search for lower electronic states, 2 runs (72 to 82 atoms): 122 to 164 s each on 16 vCPUs (AMD EPYC).", "optB88-vdW single point on a slab in our DFT code, with a search for lower electronic states, 2 runs (72 to 82 atoms): 38 to 115 s each on 16 vCPUs (AMD EPYC, Intel Xeon).", "RPBE single point on a slab in our DFT code, with a search for lower electronic states, 2 runs (72 to 82 atoms): 29 to 45 s each on 16 vCPUs (AMD EPYC).", "searches for saddles and their ends with a learned potential, and not DFT (82 atoms): 23 s on one shared H100.", "rev-vdW-DF2 force constants of an adsorbate by finite differences in our DFT code, 2 runs (82 atoms): 581 to 643 s each on 16 vCPUs (AMD EPYC)."]}